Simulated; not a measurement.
{"formula": "SnMoF5", "space_group": "C2/c", "property": "lattice thermal conductivity", "of": {"temperature_K": 300}, "method": {"name": "harmonic phonons by finite displacements in r²SCAN+U", "program": "Our DFT code for the forces and phonopy 4.13 for the interpolation, with our own scripts for the force constants and sums", "known_error": "In our tests of r²SCAN, 11 of 136 crystals with a measured structure had an imaginary mode, and in 7 crystals whose lowest mode was at 20i to 73i cm⁻¹, VASP's lay within 9 cm⁻¹ of it."}, "notes": ["The values leave out spin–orbit coupling.", "The remaining notes are on the crystal's structure and ground state.", "The gap in r²SCAN+U may be too narrow, but a U on Mo or W can also open a gap in a crystal that is really a metal.", "r²SCAN+U can choose the wrong magnetic order, or give one to a crystal that really has none."], "caution": "Some of these results are doubtful; see the notes after them.", "values": {"conductivity_W_per_m_K": null}, "structure": {"cell": {"a": 7.388, "b": 7.553, "c": 7.712, "beta": 98.44}, "sites": [["Sn", "4e", 0, 0.5402, 0.25], ["Mo", "4a", 0, 0, 0], ["F", "4e", 0, 0.1028, 0.25], ["F", "8f", 0.0974, 0.2369, 0.6168], ["F", "8f", 0.2702, 0.0703, 0.0103]], "relaxed_in": "r²SCAN+U (U = 2.7 eV on Mo)", "starting_structure": "a calculated one from the Alexandria database"}, "ground_state": {"method": "r²SCAN+U", "program": "our DFT code", "energy_above_hull_meV_per_atom": 25, "magnetic_order": "antiferromagnetic"}, "notes_on_the_results": {"notes": ["No conductivity was calculated, since the Boltzmann equation needs every phonon to be real.", "There are imaginary modes at 2 of the 6 wavevectors that were calculated. The lowest calculated mode is 73i cm⁻¹ at Γ. It has 95% of its kinetic energy on F. F moves furthest. So the crystal would distort at 0 K, unless zero-point motion prevents it. Heat can make such a structure stable, which harmonic phonons can't show.", "The remaining notes are on the crystal's structure and ground state.", "The crystal's relaxation moved far from the starting structure."]}, "run_times": {"this_property": ["Our DFT code, r²SCAN+U single point, 108 runs (spin-polarised): from 9 s (14 atoms, 64 k-points) to 39 s (28 atoms, 32 k-points) on 16 vCPUs, summing to 40 min.", "Our DFT code, PBEsol+U single point (14 atoms, 45 k-points, spin-polarised): 14 s on 4 vCPUs (AMD EPYC).", "Our DFT code, PBEsol+U single point (14 atoms, 192 k-points, spin-polarised): 13 s on 16 vCPUs (AMD EPYC).", "Our DFT code, PBEsol+U relaxation (14 atoms, 45 k-points, spin-polarised, 8 steps): 13 s on 16 vCPUs (AMD EPYC).", "Our DFT code, PBEsol+U single point with band energies, 3 runs (14 atoms, 192 k-points, spin-polarised): from 14 s (bands at 48 k-points) to 20 s (bands at 177 k-points) on 16 vCPUs (AMD EPYC), summing to 52 s.", "Our DFT code, PBEsol+U DFPT permittivity and Born charges with their ground state (14 atoms, 45 k-points, further k-points of its own for the field's response, spin-polarised): 40 s on 16 vCPUs (AMD EPYC).", "phonopy, phonon spectrum and thermal properties from given force constants (14 atoms): 4 s on 4 vCPUs (AMD EPYC).", "phonopy, phonon density of states from given force constants (14 atoms): 2 s on 4 vCPUs (AMD EPYC).", "Together these used 11 vCPU-hours."]}}